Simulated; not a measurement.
{"series": "abstraction by a radical, as the face changes (reaction: CH₃(g) + H* → CH₄(g); crystal: AlN; cover of the other sites: H)", "what_changes": "the face", "about": "These values are gathered from the members' own records, and the series may have further members that aren't given here. A pair of members is compared in the methods that have both. The methods disagree on it if two put it in opposite orders, each by more than any stated margin, and it's otherwise too close to tell if one is within that margin. Signs are counted likewise. A percentage is null where the mean size is within the margin. Agreement between methods doesn't show that they're right.", "quantities": [{"quantity": "the barrier from the lowest earlier minimum on the surface to the saddle, in eV", "methods_and_checks": ["Plane-wave PAW DFT on slabs in the DFT code, with no zero-point terms. A learned potential proposed the structures, r²SCAN+rVV10 converged them, and any other method is a single point on those. This sort of step missed our check against measurements. Against 3 measured activation energies for an H atom to take hydrogen from silicon or diamond, with zero-point terms added and the lowest of our mechanisms for each, r²SCAN+rVV10 was off by 0.15 eV on average (131% of their mean size), and too low in each. Most of that error is diamond's, as silicon has almost no barrier. RPBE has no dispersion term, so can put a state that dispersion binds, as it does a large adsorbed molecule, far too high. The methods' agreement is therefore also counted without it."], "members": [{"member": "(0001), at a surface Al atom, with one top atom in four uncovered", "r²SCAN+rVV10": 0.45, "HSE06-D3(BJ)": 0.44, "rev-vdW-DF2": 0.34, "RPBE": 0.36, "ωB97M-V": 0.58}, {"member": "(0001)-2×2 with N adatoms, at a surface N adatom", "note": "Its own record lists a doubt. It counts from the gas bound at another site.", "r²SCAN+rVV10": 1.16, "HSE06-D3(BJ)": 1.24, "rev-vdW-DF2": 0.95, "RPBE": 0.73, "ωB97M-V": 1.37}], "agreement": {"margin": 0.03, "all methods but RPBE": {"on_each_member's_sign": {"agree": 2, "disagree": 0}, "on_each_pair's_order": {"agree": 1, "disagree": 0}}, "all methods": {"on_each_member's_sign": {"agree": 2, "disagree": 0}, "on_each_pair's_order": {"agree": 1, "disagree": 0}}, "HSE06-D3(BJ) against r²SCAN+rVV10": {"on_each_member's_sign": {"agree": 2, "disagree": 0}, "on_each_pair's_order": {"agree": 1, "disagree": 0}, "mean_difference": 0.035, "mean_absolute_difference_as_percent_of_the_mean_size": 5.6, "mean_absolute_difference_in_changes_between_members_as_percent_of_their_mean_size": 12.7}, "rev-vdW-DF2 against r²SCAN+rVV10": {"on_each_member's_sign": {"agree": 2, "disagree": 0}, "on_each_pair's_order": {"agree": 1, "disagree": 0}, "mean_difference": -0.16, "mean_absolute_difference_as_percent_of_the_mean_size": 19.9, "mean_absolute_difference_in_changes_between_members_as_percent_of_their_mean_size": 14.1}, "ωB97M-V against r²SCAN+rVV10": {"on_each_member's_sign": {"agree": 2, "disagree": 0}, "on_each_pair's_order": {"agree": 1, "disagree": 0}, "mean_difference": 0.17, "mean_absolute_difference_as_percent_of_the_mean_size": 21.1, "mean_absolute_difference_in_changes_between_members_as_percent_of_their_mean_size": 11.3}, "RPBE against r²SCAN+rVV10": {"on_each_member's_sign": {"agree": 2, "disagree": 0}, "on_each_pair's_order": {"agree": 1, "disagree": 0}, "mean_difference": -0.26, "mean_absolute_difference_as_percent_of_the_mean_size": 32.3, "mean_absolute_difference_in_changes_between_members_as_percent_of_their_mean_size": 47.9}}}, {"quantity": "the largest rise on the whole way from the reactants to the products, any desorption included, in eV", "methods_and_checks": ["Plane-wave PAW DFT on slabs in the DFT code, with no zero-point terms. A learned potential proposed the structures, r²SCAN+rVV10 converged them, and any other method is a single point on those. This sort of step missed our check against measurements. Against 3 measured activation energies for an H atom to take hydrogen from silicon or diamond, with zero-point terms added and the lowest of our mechanisms for each, r²SCAN+rVV10 was off by 0.15 eV on average (131% of their mean size), and too low in each. Most of that error is diamond's, as silicon has almost no barrier. RPBE has no dispersion term, so can put a state that dispersion binds, as it does a large adsorbed molecule, far too high. The methods' agreement is therefore also counted without it."], "members": [{"member": "(0001), at a surface Al atom, with one top atom in four uncovered", "r²SCAN+rVV10": 0.59, "HSE06-D3(BJ)": 0.63, "rev-vdW-DF2": 0.46, "RPBE": 0.36, "ωB97M-V": 0.6}, {"member": "(0001)-2×2 with N adatoms, at a surface N adatom", "note": "Its own record lists a doubt. It counts from the gas bound at another site.", "r²SCAN+rVV10": 1.16, "HSE06-D3(BJ)": 1.24, "rev-vdW-DF2": 0.95, "RPBE": 0.73, "ωB97M-V": 1.37}], "agreement": {"margin": 0.03, "all methods but RPBE": {"on_each_member's_sign": {"agree": 2, "disagree": 0}, "on_each_pair's_order": {"agree": 1, "disagree": 0}}, "all methods": {"on_each_member's_sign": {"agree": 2, "disagree": 0}, "on_each_pair's_order": {"agree": 1, "disagree": 0}}, "HSE06-D3(BJ) against r²SCAN+rVV10": {"on_each_member's_sign": {"agree": 2, "disagree": 0}, "on_each_pair's_order": {"agree": 1, "disagree": 0}, "mean_difference": 0.06, "mean_absolute_difference_as_percent_of_the_mean_size": 6.9, "mean_absolute_difference_in_changes_between_members_as_percent_of_their_mean_size": 7.0}, "rev-vdW-DF2 against r²SCAN+rVV10": {"on_each_member's_sign": {"agree": 2, "disagree": 0}, "on_each_pair's_order": {"agree": 1, "disagree": 0}, "mean_difference": -0.17, "mean_absolute_difference_as_percent_of_the_mean_size": 19.4, "mean_absolute_difference_in_changes_between_members_as_percent_of_their_mean_size": 14.0}, "ωB97M-V against r²SCAN+rVV10": {"on_each_member's_sign": {"agree": 2, "disagree": 0}, "on_each_pair's_order": {"agree": 1, "disagree": 0}, "mean_difference": 0.11, "mean_absolute_difference_as_percent_of_the_mean_size": 12.6, "mean_absolute_difference_in_changes_between_members_as_percent_of_their_mean_size": 35.1}, "RPBE against r²SCAN+rVV10": {"on_each_member's_sign": {"agree": 2, "disagree": 0}, "on_each_pair's_order": {"agree": 1, "disagree": 0}, "mean_difference": -0.33, "mean_absolute_difference_as_percent_of_the_mean_size": 37.7, "mean_absolute_difference_in_changes_between_members_as_percent_of_their_mean_size": 35.1}}}, {"quantity": "the saddle's energy from the gas, in eV", "methods_and_checks": ["Plane-wave PAW DFT on slabs in the DFT code, with no zero-point terms. A learned potential proposed the structures, r²SCAN+rVV10 converged them, and any other method is a single point on those. This sort of step missed our check against measurements. Against 3 measured activation energies for an H atom to take hydrogen from silicon or diamond, with zero-point terms added and the lowest of our mechanisms for each, r²SCAN+rVV10 was off by 0.15 eV on average (131% of their mean size), and too low in each. Most of that error is diamond's, as silicon has almost no barrier. RPBE has no dispersion term, so can put a state that dispersion binds, as it does a large adsorbed molecule, far too high. The methods' agreement is therefore also counted without it."], "members": [{"member": "(0001), at a surface Al atom, with one top atom in four uncovered", "r²SCAN+rVV10": -0.62, "HSE06-D3(BJ)": -0.65, "rev-vdW-DF2": -0.69, "RPBE": -0.17, "ωB97M-V": -0.48}, {"member": "(0001)-2×2 with N adatoms, at a surface N adatom", "note": "Its own record lists a doubt.", "r²SCAN+rVV10": 0.48, "HSE06-D3(BJ)": 0.49, "rev-vdW-DF2": 0.3, "RPBE": 0.52, "ωB97M-V": 0.68}], "agreement": {"margin": 0.03, "all methods but RPBE": {"on_each_member's_sign": {"agree": 2, "disagree": 0}, "on_each_pair's_order": {"agree": 1, "disagree": 0}}, "all methods": {"on_each_member's_sign": {"agree": 2, "disagree": 0}, "on_each_pair's_order": {"agree": 1, "disagree": 0}}, "HSE06-D3(BJ) against r²SCAN+rVV10": {"on_each_member's_sign": {"agree": 2, "disagree": 0}, "on_each_pair's_order": {"agree": 1, "disagree": 0}, "mean_difference": -0.01, "mean_absolute_difference_as_percent_of_the_mean_size": 3.6, "mean_absolute_difference_in_changes_between_members_as_percent_of_their_mean_size": 3.6}, "rev-vdW-DF2 against r²SCAN+rVV10": {"on_each_member's_sign": {"agree": 2, "disagree": 0}, "on_each_pair's_order": {"agree": 1, "disagree": 0}, "mean_difference": -0.125, "mean_absolute_difference_as_percent_of_the_mean_size": 22.7, "mean_absolute_difference_in_changes_between_members_as_percent_of_their_mean_size": 10.0}, "ωB97M-V against r²SCAN+rVV10": {"on_each_member's_sign": {"agree": 2, "disagree": 0}, "on_each_pair's_order": {"agree": 1, "disagree": 0}, "mean_difference": 0.17, "mean_absolute_difference_as_percent_of_the_mean_size": 30.9, "mean_absolute_difference_in_changes_between_members_as_percent_of_their_mean_size": 5.5}, "RPBE against r²SCAN+rVV10": {"on_each_member's_sign": {"agree": 2, "disagree": 0}, "on_each_pair's_order": {"agree": 1, "disagree": 0}, "mean_difference": 0.245, "mean_absolute_difference_as_percent_of_the_mean_size": 44.5, "mean_absolute_difference_in_changes_between_members_as_percent_of_their_mean_size": 37.3}}}, {"quantity": "the adsorption energy, in eV", "methods_and_checks": ["Plane-wave PAW DFT on slabs in the DFT code, with no zero-point terms. A learned potential proposed the structures, r²SCAN+rVV10 converged them, and any other method is a single point on those. This sort of step missed our check against measurements. Against 3 measured activation energies for an H atom to take hydrogen from silicon or diamond, with zero-point terms added and the lowest of our mechanisms for each, r²SCAN+rVV10 was off by 0.15 eV on average (131% of their mean size), and too low in each. Most of that error is diamond's, as silicon has almost no barrier. RPBE has no dispersion term, so can put a state that dispersion binds, as it does a large adsorbed molecule, far too high. The methods' agreement is therefore also counted without it."], "members": [{"member": "(0001), at a surface Al atom, with one top atom in four uncovered", "r²SCAN+rVV10": -1.07, "HSE06-D3(BJ)": -1.09, "rev-vdW-DF2": -1.03, "RPBE": -0.53, "ωB97M-V": -1.06}, {"member": "(0001)-2×2 with N adatoms, at a surface N adatom", "note": "Its own record lists a doubt. In its adsorbed state the surface is already a radical, so the gas has begun to react.", "r²SCAN+rVV10": -0.67, "HSE06-D3(BJ)": -0.75, "rev-vdW-DF2": -0.65, "RPBE": -0.22, "ωB97M-V": -0.69}], "agreement": {"margin": 0.03, "all methods but RPBE": {"on_each_member's_sign": {"agree": 2, "disagree": 0}, "on_each_pair's_order": {"agree": 1, "disagree": 0}}, "all methods": {"on_each_member's_sign": {"agree": 2, "disagree": 0}, "on_each_pair's_order": {"agree": 1, "disagree": 0}}, "HSE06-D3(BJ) against r²SCAN+rVV10": {"on_each_member's_sign": {"agree": 2, "disagree": 0}, "on_each_pair's_order": {"agree": 1, "disagree": 0}, "mean_difference": -0.05, "mean_absolute_difference_as_percent_of_the_mean_size": 5.7, "mean_absolute_difference_in_changes_between_members_as_percent_of_their_mean_size": 15.0}, "rev-vdW-DF2 against r²SCAN+rVV10": {"on_each_member's_sign": {"agree": 2, "disagree": 0}, "on_each_pair's_order": {"agree": 1, "disagree": 0}, "mean_difference": 0.03, "mean_absolute_difference_as_percent_of_the_mean_size": 3.4, "mean_absolute_difference_in_changes_between_members_as_percent_of_their_mean_size": 5.0}, "ωB97M-V against r²SCAN+rVV10": {"on_each_member's_sign": {"agree": 2, "disagree": 0}, "on_each_pair's_order": {"agree": 1, "disagree": 0}, "mean_difference": -0.005, "mean_absolute_difference_as_percent_of_the_mean_size": 1.7, "mean_absolute_difference_in_changes_between_members_as_percent_of_their_mean_size": 7.5}, "RPBE against r²SCAN+rVV10": {"on_each_member's_sign": {"agree": 2, "disagree": 0}, "on_each_pair's_order": {"agree": 1, "disagree": 0}, "mean_difference": 0.495, "mean_absolute_difference_as_percent_of_the_mean_size": 56.9, "mean_absolute_difference_in_changes_between_members_as_percent_of_their_mean_size": 22.5}}}, {"quantity": "the reaction energy, in eV", "methods_and_checks": ["Plane-wave PAW DFT on slabs in the DFT code, with no zero-point terms. A learned potential proposed the structures, r²SCAN+rVV10 converged them, and any other method is a single point on those. This sort of step missed our check against measurements. Against 3 measured activation energies for an H atom to take hydrogen from silicon or diamond, with zero-point terms added and the lowest of our mechanisms for each, r²SCAN+rVV10 was off by 0.15 eV on average (131% of their mean size), and too low in each. Most of that error is diamond's, as silicon has almost no barrier. RPBE has no dispersion term, so can put a state that dispersion binds, as it does a large adsorbed molecule, far too high. The methods' agreement is therefore also counted without it."], "members": [{"member": "(0001), at a surface Al atom, with one top atom in four uncovered", "r²SCAN+rVV10": -0.96, "HSE06-D3(BJ)": -1.01, "rev-vdW-DF2": -1.11, "RPBE": -1.15, "ωB97M-V": -0.85}, {"member": "(0001)-2×2 with N adatoms, at a surface N adatom", "note": "Its own record lists a doubt.", "r²SCAN+rVV10": 0.41, "HSE06-D3(BJ)": 0.43, "rev-vdW-DF2": 0.29, "RPBE": 0.25, "ωB97M-V": 0.46}], "agreement": {"margin": 0.03, "all methods but RPBE": {"on_each_member's_sign": {"agree": 2, "disagree": 0}, "on_each_pair's_order": {"agree": 1, "disagree": 0}}, "all methods": {"on_each_member's_sign": {"agree": 2, "disagree": 0}, "on_each_pair's_order": {"agree": 1, "disagree": 0}}, "HSE06-D3(BJ) against r²SCAN+rVV10": {"on_each_member's_sign": {"agree": 2, "disagree": 0}, "on_each_pair's_order": {"agree": 1, "disagree": 0}, "mean_difference": -0.015, "mean_absolute_difference_as_percent_of_the_mean_size": 5.1, "mean_absolute_difference_in_changes_between_members_as_percent_of_their_mean_size": 5.1}, "rev-vdW-DF2 against r²SCAN+rVV10": {"on_each_member's_sign": {"agree": 2, "disagree": 0}, "on_each_pair's_order": {"agree": 1, "disagree": 0}, "mean_difference": -0.135, "mean_absolute_difference_as_percent_of_the_mean_size": 19.7, "mean_absolute_difference_in_changes_between_members_as_percent_of_their_mean_size": 2.2}, "ωB97M-V against r²SCAN+rVV10": {"on_each_member's_sign": {"agree": 2, "disagree": 0}, "on_each_pair's_order": {"agree": 1, "disagree": 0}, "mean_difference": 0.08, "mean_absolute_difference_as_percent_of_the_mean_size": 11.7, "mean_absolute_difference_in_changes_between_members_as_percent_of_their_mean_size": 4.4}, "RPBE against r²SCAN+rVV10": {"on_each_member's_sign": {"agree": 2, "disagree": 0}, "on_each_pair's_order": {"agree": 1, "disagree": 0}, "mean_difference": -0.175, "mean_absolute_difference_as_percent_of_the_mean_size": 25.5, "mean_absolute_difference_in_changes_between_members_as_percent_of_their_mean_size": 2.2}}}]}